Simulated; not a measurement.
{"formula": "MnB4", "space_group": "Pnnm", "property": "vacancy", "of": {"defect": "B vacancy", "site": ["B", "4g", 0.2345, 0.6835, 0], "charge": 0}, "method": {"name": "r²SCAN supercell, relaxed in a fixed cell", "program": "dft", "known_error": "In 25 pure metals the vacancy's energy was 0.3 eV from the measured one on average and up to 1.1 eV off; no alloy or metallic compound was checked, and of magnetic compounds only two oxides, whose O vacancies were 0.3 and 0.9 eV too high."}, "notes": ["Those differ slightly, which adds to the error of any difference between the runs, and can by itself fail a check.", "It is in an antiferromagnetic supercell of 120 atoms that repeats every 9.2 Å.", "In the compound the chemical potential of B is at most its element's, and wherever it is lower, the vacancy costs less by as much.", "An element's sites are numbered in the order in which the structure lists them.", "The remaining notes are on the crystal's structure and ground state.", "r²SCAN can give a metal moments that are too large, or that the real one lacks, and can choose the wrong order."], "structure": {"cell": {"a": 4.594, "b": 5.336, "c": 2.938}, "sites": [["Mn", "2a", 0, 0, 0], ["B", "4g", 0.1666, 0.3691, 0], ["B", "4g", 0.2345, 0.6835, 0]], "relaxed_in": "r²SCAN", "starting_structure": "a calculated one from the Materials Project"}, "values": {"formation_energy_with_its_atom_put_in_its_element_eV": 1.34, "the_same_with_no_atom_moved_eV": 1.75, "element_as": "α-rhombohedral B (space group R-3m)", "change_of_net_moment_muB": 0.5}, "ground_state": {"method": "r²SCAN", "program": "dft", "energy_above_hull_meV_per_atom": 0, "magnetic_order": "antiferromagnetic"}, "notes_on_the_results": {"notes": ["Of the sites that DFT relaxed, the cheapest is B2.", "Relaxing moves the nearest atoms: 4 B by 0.01 Å inwards on average; 1 Mn by 0.02 Å outwards.", "A learned potential (PET-OMat) gave DFT its first guesses, and found no other low minimum by pushing the atoms around this vacancy. Also relaxed: B1, 0.61 eV higher (its largest move is B's 0.26 Å). That comparison is only on the relaxation's coarser k-points.", "The remaining notes are on the crystal's structure and ground state.", "The crystal's relaxation began in space group P2_1/c with 20 atoms in the primitive cell, and ended within 0.03 Å of the higher symmetry of space group Pnnm."]}, "run_times": {"this_property": ["Choice of a supercell: 1 s on 16 vCPUs (AMD EPYC).", "The learned potential PET-OMat, relaxations of a supercell with a vacancy (119 atoms, 2 defect positions): 2.0 min on 16 vCPUs (AMD EPYC).", "r²SCAN relaxation in a fixed cell, 2 runs (3×3×3 k-mesh, spin-polarised, 5 steps): 2.8 min (120 atoms) and 3.0 min (119 atoms) on 16 vCPUs (AMD EPYC).", "r²SCAN relaxation in a fixed cell, with its SCF unconverged (119 atoms, 3×3×3 k-mesh, spin-polarised, 5 steps): 54 min on 16 vCPUs (AMD EPYC).", "r²SCAN relaxation in a fixed cell (119 atoms, 3×3×3 k-mesh, spin-polarised, 10 steps): 87 min on 32 vCPUs (AMD EPYC).", "r²SCAN single point, 4 runs (spin-polarised): from 10 s (20 atoms, 162 k-points) to 2.8 min (119 atoms, 3×3×3 k-mesh) on 16 vCPUs (AMD EPYC), summing to 6.7 min.", "r²SCAN single point (119 atoms, 200 k-points, spin-polarised): 7.0 min on 32 vCPUs (AMD EPYC).", "Together these used 68 vCPU-hours.", "Its runs, timed or not, include those on the perfect crystal, but not any shared ones behind its element's energy."]}}